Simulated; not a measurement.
{"material": "amorphous Ge₀.₆Ti₀.₄O₂ on GaN", "family": "amorphous insulators on GaN and silicon carbide", "design": {"channel": "GaN", "host": "Ge", "guest": "Ti", "share": 0.4, "nitrogen": 0}, "what": "one periodic stack of amorphous Ge₀.₆Ti₀.₄O₂ and GaN(0001), with two interfaces", "formula": "Ga120Ti16Ge24H18N120O89", "method": "Quenched from the melt with the learned potential PET-MAD, and partly relaxed in r²SCAN with the channel's inner planes held. The barriers use this stack's line-up, HSE06 edges for the channel, and dielectric-dependent PBE0 edges for the vibrating glass. The channel is two mirrored halves, whose backs are capped with hydrogen and face each other across a gap.", "check_against_measurements": {"summary": "Barriers for holes were compared with 18 photoemission values from three groups, mostly of simple oxides on GaN. A change of insulator within one group's values was 0.63 eV off, against 1.03 eV for predicting no change, but among the metal oxides alone it was hardly better than predicting no change. Barriers for electrons failed the same check (1.6 eV off, no better than no change), and oxynitrides, the interface's own dipole and the other properties are unchecked.", "properties": {"barrier for holes": {"bar": "missed, with an error in a change of 0.63 eV, where 0.5 was allowed and predicting no change gives 1.03", "least_change_taken_as_resolved": "0.65 eV"}}, "failed": {"barrier for electrons": "an error in a change of 1.63 eV, against a bar of 0.50 and 1.60 for predicting no change"}}, "known_limit": "Against 12 measured cases on GaN and SiC, ten of this method's conduction edges were within about 0.8 eV, as often high as low. MgO's was about 3 eV too low, and that of an oxide of Al and Ti 1.5 eV too high. So a change in the barrier for electrons between insulators was no better than predicting none.", "caveats": ["By our own rule, a cell is partly crystallised if its cations' strongest Bragg peak is over half a perfect crystal's. Glassy ones have 0.15 to 0.4 of it, and some lie between.", "The hybrid's gaps of these glasses can miss those of real films by about 2 eV either way. Silica's is 9.9 eV against a measured 8.9 (Afanas'ev and Stesmans, 2000), and MgO's barriers on GaN are 2.3 eV for holes and 0.1 for electrons, against a measured 1.2 and 2.8 (Supardan and colleagues, 2019)."], "quench_ps": 14.1, "partly_crystallised": false, "strongest_bragg_peak_of_the_cations": 0.188, "barriers_ev": {"electrons": 1.489, "holes": 1.896}, "r2scan_gap_at_one_k_point_ev": 1.889, "largest_force_left_ev_angstrom": 0.057, "structure_from_learned_potential": {"lattice_angstrom": [[9.567, 5.524, 0.0], [-9.567, 5.524, 0.0], [0.0, 0.0, 49.686]], "sites_fractional": [["Ga", 0.0024, 0.4984, 0.5643], ["Ga", 0.165, 0.8299, 0.5658], ["Ga", 0.9958, 0.9959, 0.5649], ["Ga", 0.1643, 0.3254, 0.5673], ["Ga", 0.3338, 0.6658, 0.5634], ["Ga", 0.3395, 0.1642, 0.5654], ["Ga", 0.4971, 0.4991, 0.5634], ["Ga", 0.6642, 0.8298, 0.5647], ["Ga", 0.5007, 0.9966, 0.5626], ["Ga", 0.6699, 0.3347, 0.5637], ["Ga", 0.8293, 0.6639, 0.5656], ["Ga", 0.8294, 0.163, 0.5644], ["N", 0.1679, 0.6671, 0.551], ["N", 0.3316, 0.9943, 0.5517], ["N", 0.1687, 0.1608, 0.5529], ["N", 0.3258, 0.4945, 0.5522], ["N", 0.5006, 0.8305, 0.5511], ["N", 0.5008, 0.3337, 0.5516], ["N", 0.6655, 0.6662, 0.5508], ["N", 0.8304, 0.9959, 0.5515], ["N", 0.6657, 0.165, 0.5506], ["N", 0.8361, 0.5014, 0.552], ["N", 0.9982, 0.8302, 0.5529], ["N", 0.9993, 0.3277, 0.5526], ["Ga", 0.1668, 0.6673, 0.5124], ["Ga", 0.3324, 0.9989, 0.5126], ["Ga", 0.1671, 0.1661, 0.5133], ["Ga", 0.3315, 0.4987, 0.5128], ["Ga", 0.5005, 0.8329, 0.512], ["Ga", 0.4999, 0.3331, 0.5125], ["Ga", 0.667, 0.6671, 0.5123], ["Ga", 0.8329, 0.9992, 0.5125], ["Ga", 0.667, 0.1666, 0.512], ["Ga", 0.834, 0.5007, 0.5127], ["Ga", 0.9998, 0.8328, 0.5132], ["Ga", 0.0005, 0.3325, 0.5131], ["N", 0.0, 0.5, 0.4995], ["N", 0.1667, 0.8333, 0.4995], ["N", 0.0, 0.0, 0.4995], ["N", 0.1667, 0.3333, 0.4995], ["N", 0.3333, 0.6667, 0.4995], ["N", 0.3333, 0.1667, 0.4995], ["N", 0.5, 0.5, 0.4995], ["N", 0.6667, 0.8333, 0.4995], ["N", 0.5, 0.0, 0.4995], ["N", 0.6667, 0.3333, 0.4995], ["N", 0.8333, 0.6667, 0.4995], ["N", 0.8333, 0.1667, 0.4995], ["Ga", 0.0, 0.5, 0.4602], ["Ga", 0.1667, 0.8333, 0.4602], ["Ga", 0.0, 0.0, 0.4602], ["Ga", 0.1667, 0.3333, 0.4602], ["Ga", 0.3333, 0.6667, 0.4602], ["Ga", 0.3333, 0.1667, 0.4602], ["Ga", 0.5, 0.5, 0.4602], ["Ga", 0.6667, 0.8333, 0.4602], ["Ga", 0.5, 0.0, 0.4602], ["Ga", 0.6667, 0.3333, 0.4602], ["Ga", 0.8333, 0.6667, 0.4602], ["Ga", 0.8333, 0.1667, 0.4602], ["N", 0.1667, 0.6667, 0.4473], ["N", 0.3333, 1.0, 0.4473], ["N", 0.1667, 0.1667, 0.4473], ["N", 0.3333, 0.5, 0.4473], ["N", 0.5, 0.8333, 0.4473], ["N", 0.5, 0.3333, 0.4473], ["N", 0.6667, 0.6667, 0.4473], ["N", 0.8333, 1.0, 0.4473], ["N", 0.6667, 0.1667, 0.4473], ["N", 0.8333, 0.5, 0.4473], ["N", 0.0, 0.8333, 0.4473], ["N", 1.0, 0.3333, 0.4473], ["Ga", 0.1667, 0.6667, 0.4079], ["Ga", 0.3333, 1.0, 0.4079], ["Ga", 0.1667, 0.1667, 0.4079], ["Ga", 0.3333, 0.5, 0.4079], ["Ga", 0.5, 0.8333, 0.4079], ["Ga", 0.5, 0.3333, 0.4079], ["Ga", 0.6667, 0.6667, 0.4079], ["Ga", 0.8333, 1.0, 0.4079], ["Ga", 0.6667, 0.1667, 0.4079], ["Ga", 0.8333, 0.5, 0.4079], ["Ga", 0.0, 0.8333, 0.4079], ["Ga", 1.0, 0.3333, 0.4079], ["N", 0.0, 0.5, 0.395], ["N", 0.1667, 0.8333, 0.395], ["N", 0.0, 0.0, 0.395], ["N", 0.1667, 0.3333, 0.395], ["N", 0.3333, 0.6667, 0.395], ["N", 0.3333, 0.1667, 0.395], ["N", 0.5, 0.5, 0.395], ["N", 0.6667, 0.8333, 0.395], ["N", 0.5, 0.0, 0.395], ["N", 0.6667, 0.3333, 0.395], ["N", 0.8333, 0.6667, 0.395], ["N", 0.8333, 0.1667, 0.395], ["Ga", 0.0, 0.5, 0.3556], ["Ga", 0.1667, 0.8333, 0.3556], ["Ga", 0.0, 0.0, 0.3556], ["Ga", 0.1667, 0.3333, 0.3556], ["Ga", 0.3333, 0.6667, 0.3556], ["Ga", 0.3333, 0.1667, 0.3556], ["Ga", 0.5, 0.5, 0.3556], ["Ga", 0.6667, 0.8333, 0.3556], ["Ga", 0.5, 0.0, 0.3556], ["Ga", 0.6667, 0.3333, 0.3556], ["Ga", 0.8333, 0.6667, 0.3556], ["Ga", 0.8333, 0.1667, 0.3556], ["N", 0.1667, 0.6667, 0.3427], ["N", 0.3333, 1.0, 0.3427], ["N", 0.1667, 0.1667, 0.3427], ["N", 0.3333, 0.5, 0.3427], ["N", 0.5, 0.8333, 0.3427], ["N", 0.5, 0.3333, 0.3427], ["N", 0.6667, 0.6667, 0.3427], ["N", 0.8333, 1.0, 0.3427], ["N", 0.6667, 0.1667, 0.3427], ["N", 0.8333, 0.5, 0.3427], ["N", 0.0, 0.8333, 0.3427], ["N", 1.0, 0.3333, 0.3427], ["H", 0.3333, 1.0, 0.3222], ["H", 0.1667, 0.1667, 0.3222], ["H", 0.3333, 0.5, 0.3222], ["H", 0.5, 0.8333, 0.3222], ["H", 0.6667, 0.6667, 0.3222], ["H", 0.6667, 0.1667, 0.3222], ["H", 0.8333, 0.5, 0.3222], ["H", 0.0, 0.8333, 0.3222], ["H", 1.0, 0.3333, 0.3222], ["Ga", 0.0014, 0.5028, 0.9993], ["Ga", 0.1613, 0.8331, 0.0037], ["Ga", 0.9946, 0.9988, 0.0022], ["Ga", 0.1692, 0.3346, 0.0014], ["Ga", 0.3254, 0.6618, 0.0013], ["Ga", 0.3256, 0.1614, 0.9992], ["Ga", 0.4966, 0.5015, 0.9996], ["Ga", 0.6637, 0.8315, 0.9989], ["Ga", 0.4933, 0.9969, 0.0], ["Ga", 0.6613, 0.332, 0.9998], ["Ga", 0.8313, 0.6659, 0.001], ["Ga", 0.83, 0.1711, 0.9999], ["N", 0.1609, 0.6666, 0.0141], ["N", 0.3291, 0.9997, 0.0139], ["N", 0.1643, 0.1657, 0.0138], ["N", 0.3338, 0.4995, 0.0144], ["N", 0.4953, 0.8299, 0.0121], ["N", 0.4932, 0.3314, 0.0112], ["N", 0.6643, 0.6651, 0.0127], ["N", 0.8268, 0.0018, 0.0124], ["N", 0.6598, 0.1642, 0.0129], ["N", 0.8316, 0.4976, 0.0129], ["N", 0.9951, 0.8331, 0.0145], ["N", 0.0019, 0.3369, 0.0124], ["Ga", 0.1656, 0.6657, 0.0529], ["Ga", 0.3336, 0.0008, 0.0527], ["Ga", 0.1672, 0.1668, 0.0526], ["Ga", 0.3339, 0.4998, 0.0528], ["Ga", 0.4997, 0.833, 0.0518], ["Ga", 0.499, 0.3332, 0.0515], ["Ga", 0.6662, 0.6665, 0.052], ["Ga", 0.8319, 0.0003, 0.052], ["Ga", 0.6657, 0.1664, 0.052], ["Ga", 0.8335, 0.4996, 0.0521], ["Ga", 0.9991, 0.8332, 0.0532], ["Ga", 0.0005, 0.3342, 0.052], ["N", 0.0, 0.5, 0.0652], ["N", 0.1667, 0.8333, 0.0652], ["N", 0.0, 0.0, 0.0652], ["N", 0.1667, 0.3333, 0.0652], ["N", 0.3333, 0.6667, 0.0652], ["N", 0.3333, 0.1667, 0.0652], ["N", 0.5, 0.5, 0.0652], ["N", 0.6667, 0.8333, 0.0652], ["N", 0.5, 0.0, 0.0652], ["N", 0.6667, 0.3333, 0.0652], ["N", 0.8333, 0.6667, 0.0652], ["N", 0.8333, 0.1667, 0.0652], ["Ga", 0.0, 0.5, 0.1045], ["Ga", 0.1667, 0.8333, 0.1045], ["Ga", 0.0, 0.0, 0.1045], ["Ga", 0.1667, 0.3333, 0.1045], ["Ga", 0.3333, 0.6667, 0.1045], ["Ga", 0.3333, 0.1667, 0.1045], ["Ga", 0.5, 0.5, 0.1045], ["Ga", 0.6667, 0.8333, 0.1045], ["Ga", 0.5, 0.0, 0.1045], ["Ga", 0.6667, 0.3333, 0.1045], ["Ga", 0.8333, 0.6667, 0.1045], ["Ga", 0.8333, 0.1667, 0.1045], ["N", 0.1667, 0.6667, 0.1174], ["N", 0.3333, 1.0, 0.1174], ["N", 0.1667, 0.1667, 0.1174], ["N", 0.3333, 0.5, 0.1174], ["N", 0.5, 0.8333, 0.1174], ["N", 0.5, 0.3333, 0.1174], ["N", 0.6667, 0.6667, 0.1174], ["N", 0.8333, 1.0, 0.1174], ["N", 0.6667, 0.1667, 0.1174], ["N", 0.8333, 0.5, 0.1174], ["N", 0.0, 0.8333, 0.1174], ["N", 1.0, 0.3333, 0.1174], ["Ga", 0.1667, 0.6667, 0.1568], ["Ga", 0.3333, 1.0, 0.1568], ["Ga", 0.1667, 0.1667, 0.1568], ["Ga", 0.3333, 0.5, 0.1568], ["Ga", 0.5, 0.8333, 0.1568], ["Ga", 0.5, 0.3333, 0.1568], ["Ga", 0.6667, 0.6667, 0.1568], ["Ga", 0.8333, 1.0, 0.1568], ["Ga", 0.6667, 0.1667, 0.1568], ["Ga", 0.8333, 0.5, 0.1568], ["Ga", 0.0, 0.8333, 0.1568], ["Ga", 1.0, 0.3333, 0.1568], ["N", 0.0, 0.5, 0.1697], ["N", 0.1667, 0.8333, 0.1697], ["N", 0.0, 0.0, 0.1697], ["N", 0.1667, 0.3333, 0.1697], ["N", 0.3333, 0.6667, 0.1697], ["N", 0.3333, 0.1667, 0.1697], ["N", 0.5, 0.5, 0.1697], ["N", 0.6667, 0.8333, 0.1697], ["N", 0.5, 0.0, 0.1697], ["N", 0.6667, 0.3333, 0.1697], ["N", 0.8333, 0.6667, 0.1697], ["N", 0.8333, 0.1667, 0.1697], ["Ga", 0.0, 0.5, 0.2091], ["Ga", 0.1667, 0.8333, 0.2091], ["Ga", 0.0, 0.0, 0.2091], ["Ga", 0.1667, 0.3333, 0.2091], ["Ga", 0.3333, 0.6667, 0.2091], ["Ga", 0.3333, 0.1667, 0.2091], ["Ga", 0.5, 0.5, 0.2091], ["Ga", 0.6667, 0.8333, 0.2091], ["Ga", 0.5, 0.0, 0.2091], ["Ga", 0.6667, 0.3333, 0.2091], ["Ga", 0.8333, 0.6667, 0.2091], ["Ga", 0.8333, 0.1667, 0.2091], ["N", 0.1667, 0.6667, 0.222], ["N", 0.3333, 1.0, 0.222], ["N", 0.1667, 0.1667, 0.222], ["N", 0.3333, 0.5, 0.222], ["N", 0.5, 0.8333, 0.222], ["N", 0.5, 0.3333, 0.222], ["N", 0.6667, 0.6667, 0.222], ["N", 0.8333, 1.0, 0.222], ["N", 0.6667, 0.1667, 0.222], ["N", 0.8333, 0.5, 0.222], ["N", 0.0, 0.8333, 0.222], ["N", 1.0, 0.3333, 0.222], ["H", 0.3333, 1.0, 0.2425], ["H", 0.1667, 0.1667, 0.2425], ["H", 0.3333, 0.5, 0.2425], ["H", 0.5, 0.8333, 0.2425], ["H", 0.6667, 0.6667, 0.2425], ["H", 0.6667, 0.1667, 0.2425], ["H", 0.8333, 0.5, 0.2425], ["H", 0.0, 0.8333, 0.2425], ["H", 1.0, 0.3333, 0.2425], ["O", 0.1263, 0.6641, 0.8776], ["O", 0.5976, 0.9602, 0.7455], ["Ge", 0.4847, 0.8508, 0.6233], ["O", 0.7022, 0.5178, 0.7367], ["Ge", 0.8993, 0.0886, 0.8082], ["Ge", 0.274, 0.7105, 0.8573], ["O", 0.8393, 0.223, 0.9646], ["O", 0.916, 0.2341, 0.8759], ["O", 0.8758, 0.9799, 0.8879], ["O", 0.9711, 0.998, 0.6022], ["Ge", 0.915, 0.8088, 0.6686], ["Ti", 0.632, 0.4215, 0.7678], ["O", 0.3422, 0.7108, 0.6008], ["Ge", 0.7207, 0.3379, 0.8866], ["Ti", 0.2348, 0.9502, 0.6468], ["O", 0.9763, 0.167, 0.9283], ["Ge", 0.6306, 0.5671, 0.8839], ["O", 0.4542, 0.9798, 0.964], ["O", 0.9774, 0.0413, 0.7836], ["Ge", 0.592, 0.6894, 0.9402], ["O", 0.201, 0.2877, 0.7603], ["O", 0.6791, 0.3167, 0.6], ["Ti", 0.345, 0.7094, 0.7905], ["O", 0.0073, 0.2568, 0.8207], ["O", 0.6507, 0.0056, 0.9107], ["Ti", 0.4356, 0.1198, 0.7915], ["O", 0.6004, 0.6347, 0.6948], ["O", 0.6454, 0.8269, 0.6034], ["O", 0.8515, 0.6875, 0.9644], ["Ge", 0.3342, 0.6581, 0.7253], ["Ge", 0.5375, 0.1715, 0.613], ["O", 0.5749, 0.1678, 0.8832], ["O", 0.3989, 0.5493, 0.7368], ["Ti", 0.8396, 0.1312, 0.9061], ["O", 0.293, 0.5275, 0.7906], ["O", 0.0905, 0.9039, 0.8713], ["O", 0.8064, 0.8115, 0.7339], ["Ge", 0.302, 0.5017, 0.9478], ["O", 0.9657, 0.5176, 0.9592], ["O", 0.6361, 0.9591, 0.8586], ["O", 0.2094, 0.3251, 0.9647], ["Ge", 0.9906, 0.6916, 0.9483], ["O", 0.9606, 0.1208, 0.6443], ["Ge", 0.1676, 0.6633, 0.6146], ["O", 0.6902, 0.6843, 0.9143], ["O", 0.794, 0.3746, 0.8545], ["O", 0.3791, 0.1472, 0.601], ["O", 0.7413, 0.4714, 0.7972], ["O", 0.5898, 0.5069, 0.6468], ["O", 0.7892, 0.6601, 0.6017], ["O", 0.8616, 0.9597, 0.8326], ["O", 0.4279, 0.6563, 0.9269], ["O", 0.3207, 0.4535, 0.6712], ["O", 0.2023, 0.0946, 0.6398], ["Ti", 0.4973, 0.1571, 0.6824], ["Ti", 0.487, 0.4598, 0.6758], ["Ge", 0.1413, 0.1138, 0.7682], ["O", 0.5266, 0.0069, 0.6006], ["O", 0.4095, 0.7122, 0.8771], ["O", 0.7034, 0.4712, 0.901], ["Ti", 0.2876, 0.6002, 0.6706], ["O", 0.8602, 0.6674, 0.691], ["Ge", 0.3449, 0.4492, 0.7663], ["O", 0.7659, 0.7993, 0.6516], ["O", 0.6277, 0.1434, 0.7041], ["O", 0.4404, 0.7506, 0.6961], ["O", 0.5499, 0.1771, 0.6478], ["O", 0.4977, 0.534, 0.599], ["Ge", 0.7508, 0.892, 0.8601], ["O", 0.4485, 0.9593, 0.791], ["O", 0.4789, 0.5313, 0.9622], ["Ti", 0.07, 0.3015, 0.8552], ["O", 0.2583, 0.0876, 0.7871], ["O", 0.2929, 0.1167, 0.9617], ["O", 0.154, 0.8085, 0.6033], ["O", 0.6666, 0.3467, 0.9628], ["Ge", 0.7077, 0.0616, 0.7194], ["O", 0.3196, 0.0161, 0.6799], ["Ti", 0.8075, 0.0105, 0.6237], ["O", 0.3396, 0.895, 0.868], ["Ti", 0.5287, 0.9862, 0.8833], ["O", 0.1655, 0.6025, 0.6472], ["O", 0.3079, 0.9306, 0.9158], ["O", 0.8808, 0.1245, 0.7295], ["Ti", 0.6726, 0.3873, 0.8304], ["O", 0.4869, 0.3114, 0.6915], ["O", 0.4858, 0.4379, 0.7786], ["Ge", 0.8102, 0.3463, 0.9494], ["O", 0.5509, 0.2309, 0.7652], ["O", 0.8129, 0.1316, 0.6009], ["O", 0.6869, 0.7166, 0.862], ["O", 0.2419, 0.5855, 0.969], ["O", 0.4649, 0.7056, 0.6469], ["O", 0.52, 0.2167, 0.8212], ["Ti", 0.9306, 0.987, 0.7211], ["O", 0.5357, 0.782, 0.7913], ["Ge", 0.7431, 0.6568, 0.7157], ["Ti", 0.6106, 0.8062, 0.6737], ["O", 0.812, 0.3078, 0.9147], ["O", 0.2146, 0.4336, 0.9167], ["O", 0.3041, 0.7272, 0.7544], ["O", 0.6681, 0.8274, 0.9623], ["O", 0.154, 0.8203, 0.9652], ["O", 0.148, 0.0725, 0.9145], ["O", 0.0939, 0.029, 0.7375], ["O", 0.1784, 0.2966, 0.6036], ["O", 0.2119, 0.4809, 0.8628], ["Ge", 0.6001, 0.9545, 0.7803], ["O", 0.4483, 0.4723, 0.8898], ["O", 0.1938, 0.5706, 0.7032], ["O", 0.021, 0.742, 0.9158], ["O", 0.2639, 0.7103, 0.8228], ["O", 0.3536, 0.8764, 0.6401], ["O", 0.0418, 0.5109, 0.5998], ["Ge", 0.0612, 0.0332, 0.8836], ["O", 0.6139, 0.4698, 0.8521], ["O", 0.0079, 0.0115, 0.9659], ["O", 0.6414, 0.9544, 0.646], ["O", 0.9748, 0.9602, 0.688], ["O", 0.7493, 0.0852, 0.7957], ["O", 0.132, 0.1835, 0.864], ["Ge", 0.167, 0.8284, 0.8916], ["Ti", 0.6421, 0.642, 0.6191], ["Ge", 0.0982, 0.145, 0.6224], ["O", 0.7149, 0.9398, 0.6969], ["Ge", 0.3099, 0.9738, 0.9495], ["O", 0.056, 0.8123, 0.6529], ["Ti", 0.115, 0.1471, 0.9445], ["Ge", 0.3381, 0.5411, 0.8914]]}, "structure_after_r2scan": {"lattice_angstrom": [[9.567, 5.524, 0.0], [-9.567, 5.524, 0.0], [0.0, 0.0, 49.686]], "sites_fractional": [["Ga", 0.0057, 0.4982, 0.5641], ["Ga", 0.1649, 0.8291, 0.5653], ["Ga", 0.001, 0.9995, 0.5649], ["Ga", 0.1672, 0.3288, 0.567], ["Ga", 0.3372, 0.6703, 0.5645], ["Ga", 0.3386, 0.1658, 0.5643], ["Ga", 0.501, 0.5016, 0.5637], ["Ga", 0.6726, 0.8321, 0.5642], ["Ga", 0.5024, 0.9991, 0.5631], ["Ga", 0.6711, 0.3356, 0.5639], ["Ga", 0.8342, 0.665, 0.5653], ["Ga", 0.8319, 0.1637, 0.5634], ["N", 0.1711, 0.6675, 0.5509], ["N", 0.333, 0.9949, 0.5517], ["N", 0.1706, 0.1647, 0.5523], ["N", 0.3302, 0.4993, 0.5528], ["N", 0.5055, 0.8336, 0.552], ["N", 0.5028, 0.3356, 0.5515], ["N", 0.6698, 0.6665, 0.5507], ["N", 0.8357, 0.9986, 0.551], ["N", 0.667, 0.1663, 0.5508], ["N", 0.839, 0.5009, 0.5522], ["N", 0.0002, 0.8325, 0.5524], ["N", 0.0017, 0.3286, 0.5521], ["Ga", 0.1674, 0.6672, 0.5123], ["Ga", 0.3326, 0.9989, 0.5126], ["Ga", 0.1671, 0.1666, 0.513], ["Ga", 0.332, 0.4995, 0.5131], ["Ga", 0.5009, 0.8332, 0.5125], ["Ga", 0.5003, 0.3338, 0.5124], ["Ga", 0.6675, 0.6669, 0.5122], ["Ga", 0.8338, 0.9996, 0.5123], ["Ga", 0.6669, 0.1668, 0.512], ["Ga", 0.8343, 0.5006, 0.5127], ["Ga", 0.9999, 0.8333, 0.513], ["Ga", 0.0008, 0.3327, 0.5129], ["N", 0.0, 0.5, 0.4995], ["N", 0.1667, 0.8333, 0.4995], ["N", 0.0, 0.0, 0.4995], ["N", 0.1667, 0.3333, 0.4995], ["N", 0.3333, 0.6667, 0.4995], ["N", 0.3333, 0.1667, 0.4995], ["N", 0.5, 0.5, 0.4995], ["N", 0.6667, 0.8333, 0.4995], ["N", 0.5, 0.0, 0.4995], ["N", 0.6667, 0.3333, 0.4995], ["N", 0.8333, 0.6667, 0.4995], ["N", 0.8333, 0.1667, 0.4995], ["Ga", 0.0, 0.5, 0.4602], ["Ga", 0.1667, 0.8333, 0.4602], ["Ga", 0.0, 0.0, 0.4602], ["Ga", 0.1667, 0.3333, 0.4602], ["Ga", 0.3333, 0.6667, 0.4602], ["Ga", 0.3333, 0.1667, 0.4602], ["Ga", 0.5, 0.5, 0.4602], ["Ga", 0.6667, 0.8333, 0.4602], ["Ga", 0.5, 0.0, 0.4602], ["Ga", 0.6667, 0.3333, 0.4602], ["Ga", 0.8333, 0.6667, 0.4602], ["Ga", 0.8333, 0.1667, 0.4602], ["N", 0.1667, 0.6667, 0.4473], ["N", 0.3333, 1.0, 0.4473], ["N", 0.1667, 0.1667, 0.4473], ["N", 0.3333, 0.5, 0.4473], ["N", 0.5, 0.8333, 0.4473], ["N", 0.5, 0.3333, 0.4473], ["N", 0.6667, 0.6667, 0.4473], ["N", 0.8333, 1.0, 0.4473], ["N", 0.6667, 0.1667, 0.4473], ["N", 0.8333, 0.5, 0.4473], ["N", 0.0, 0.8333, 0.4473], ["N", 1.0, 0.3333, 0.4473], ["Ga", 0.1667, 0.6667, 0.4079], ["Ga", 0.3333, 1.0, 0.4079], ["Ga", 0.1667, 0.1667, 0.4079], ["Ga", 0.3333, 0.5, 0.4079], ["Ga", 0.5, 0.8333, 0.4079], ["Ga", 0.5, 0.3333, 0.4079], ["Ga", 0.6667, 0.6667, 0.4079], ["Ga", 0.8333, 1.0, 0.4079], ["Ga", 0.6667, 0.1667, 0.4079], ["Ga", 0.8333, 0.5, 0.4079], ["Ga", 0.0, 0.8333, 0.4079], ["Ga", 1.0, 0.3333, 0.4079], ["N", 0.0, 0.5, 0.395], ["N", 0.1667, 0.8333, 0.395], ["N", 0.0, 0.0, 0.395], ["N", 0.1667, 0.3333, 0.395], ["N", 0.3333, 0.6667, 0.395], ["N", 0.3333, 0.1667, 0.395], ["N", 0.5, 0.5, 0.395], ["N", 0.6667, 0.8333, 0.395], ["N", 0.5, 0.0, 0.395], ["N", 0.6667, 0.3333, 0.395], ["N", 0.8333, 0.6667, 0.395], ["N", 0.8333, 0.1667, 0.395], ["Ga", 0.0, 0.5, 0.3556], ["Ga", 0.1667, 0.8333, 0.3556], ["Ga", 0.0, 0.0, 0.3556], ["Ga", 0.1667, 0.3333, 0.3556], ["Ga", 0.3333, 0.6667, 0.3556], ["Ga", 0.3333, 0.1667, 0.3556], ["Ga", 0.5, 0.5, 0.3556], ["Ga", 0.6667, 0.8333, 0.3556], ["Ga", 0.5, 0.0, 0.3556], ["Ga", 0.6667, 0.3333, 0.3556], ["Ga", 0.8333, 0.6667, 0.3556], ["Ga", 0.8333, 0.1667, 0.3556], ["N", 0.1667, 0.6667, 0.3427], ["N", 0.3333, 1.0, 0.3427], ["N", 0.1667, 0.1667, 0.3427], ["N", 0.3333, 0.5, 0.3427], ["N", 0.5, 0.8333, 0.3427], ["N", 0.5, 0.3333, 0.3427], ["N", 0.6667, 0.6667, 0.3427], ["N", 0.8333, 1.0, 0.3427], ["N", 0.6667, 0.1667, 0.3427], ["N", 0.8333, 0.5, 0.3427], ["N", 0.0, 0.8333, 0.3427], ["N", 1.0, 0.3333, 0.3427], ["H", 0.3333, 1.0, 0.3222], ["H", 0.1667, 0.1667, 0.3222], ["H", 0.3333, 0.5, 0.3222], ["H", 0.5, 0.8333, 0.3222], ["H", 0.6667, 0.6667, 0.3222], ["H", 0.6667, 0.1667, 0.3222], ["H", 0.8333, 0.5, 0.3222], ["H", 0.0, 0.8333, 0.3222], ["H", 1.0, 0.3333, 0.3222], ["Ga", 0.0017, 0.5033, 0.0003], ["Ga", 0.1625, 0.8342, 0.004], ["Ga", 0.9965, 0.0011, 0.0016], ["Ga", 0.1726, 0.3374, 0.0007], ["Ga", 0.3274, 0.6638, 0.0008], ["Ga", 0.3282, 0.1634, 0.9994], ["Ga", 0.499, 0.5049, 0.999], ["Ga", 0.666, 0.8344, 0.9991], ["Ga", 0.4952, 0.9981, 0.9997], ["Ga", 0.6635, 0.3337, 0.9993], ["Ga", 0.8315, 0.6674, 0.0015], ["Ga", 0.8318, 0.1715, 0.9993], ["N", 0.1629, 0.6678, 0.0141], ["N", 0.3307, 0.0008, 0.0138], ["N", 0.1665, 0.1681, 0.0135], ["N", 0.3358, 0.5018, 0.0141], ["N", 0.4969, 0.8318, 0.0121], ["N", 0.496, 0.3342, 0.0109], ["N", 0.6654, 0.6673, 0.0128], ["N", 0.8297, 0.0039, 0.0125], ["N", 0.6619, 0.1658, 0.0125], ["N", 0.8322, 0.4989, 0.0131], ["N", 0.9966, 0.8352, 0.0144], ["N", 0.0038, 0.3376, 0.0121], ["Ga", 0.1661, 0.666, 0.053], ["Ga", 0.3339, 0.001, 0.0528], ["Ga", 0.1672, 0.1671, 0.0524], ["Ga", 0.334, 0.5, 0.0526], ["Ga", 0.4998, 0.8332, 0.0517], ["Ga", 0.4994, 0.3338, 0.0514], ["Ga", 0.666, 0.6666, 0.0521], ["Ga", 0.8324, 0.0006, 0.052], ["Ga", 0.666, 0.1665, 0.0518], ["Ga", 0.8331, 0.4996, 0.0523], ["Ga", 0.9991, 0.8337, 0.0532], ["Ga", 0.0008, 0.3339, 0.052], ["N", 0.0, 0.5, 0.0652], ["N", 0.1667, 0.8333, 0.0652], ["N", 0.0, 0.0, 0.0652], ["N", 0.1667, 0.3333, 0.0652], ["N", 0.3333, 0.6667, 0.0652], ["N", 0.3333, 0.1667, 0.0652], ["N", 0.5, 0.5, 0.0652], ["N", 0.6667, 0.8333, 0.0652], ["N", 0.5, 0.0, 0.0652], ["N", 0.6667, 0.3333, 0.0652], ["N", 0.8333, 0.6667, 0.0652], ["N", 0.8333, 0.1667, 0.0652], ["Ga", 0.0, 0.5, 0.1045], ["Ga", 0.1667, 0.8333, 0.1045], ["Ga", 0.0, 0.0, 0.1045], ["Ga", 0.1667, 0.3333, 0.1045], ["Ga", 0.3333, 0.6667, 0.1045], ["Ga", 0.3333, 0.1667, 0.1045], ["Ga", 0.5, 0.5, 0.1045], ["Ga", 0.6667, 0.8333, 0.1045], ["Ga", 0.5, 0.0, 0.1045], ["Ga", 0.6667, 0.3333, 0.1045], ["Ga", 0.8333, 0.6667, 0.1045], ["Ga", 0.8333, 0.1667, 0.1045], ["N", 0.1667, 0.6667, 0.1174], ["N", 0.3333, 1.0, 0.1174], ["N", 0.1667, 0.1667, 0.1174], ["N", 0.3333, 0.5, 0.1174], ["N", 0.5, 0.8333, 0.1174], ["N", 0.5, 0.3333, 0.1174], ["N", 0.6667, 0.6667, 0.1174], ["N", 0.8333, 1.0, 0.1174], ["N", 0.6667, 0.1667, 0.1174], ["N", 0.8333, 0.5, 0.1174], ["N", 0.0, 0.8333, 0.1174], ["N", 1.0, 0.3333, 0.1174], ["Ga", 0.1667, 0.6667, 0.1568], ["Ga", 0.3333, 1.0, 0.1568], ["Ga", 0.1667, 0.1667, 0.1568], ["Ga", 0.3333, 0.5, 0.1568], ["Ga", 0.5, 0.8333, 0.1568], ["Ga", 0.5, 0.3333, 0.1568], ["Ga", 0.6667, 0.6667, 0.1568], ["Ga", 0.8333, 1.0, 0.1568], ["Ga", 0.6667, 0.1667, 0.1568], ["Ga", 0.8333, 0.5, 0.1568], ["Ga", 0.0, 0.8333, 0.1568], ["Ga", 1.0, 0.3333, 0.1568], ["N", 0.0, 0.5, 0.1697], ["N", 0.1667, 0.8333, 0.1697], ["N", 0.0, 0.0, 0.1697], ["N", 0.1667, 0.3333, 0.1697], ["N", 0.3333, 0.6667, 0.1697], ["N", 0.3333, 0.1667, 0.1697], ["N", 0.5, 0.5, 0.1697], ["N", 0.6667, 0.8333, 0.1697], ["N", 0.5, 0.0, 0.1697], ["N", 0.6667, 0.3333, 0.1697], ["N", 0.8333, 0.6667, 0.1697], ["N", 0.8333, 0.1667, 0.1697], ["Ga", 0.0, 0.5, 0.2091], ["Ga", 0.1667, 0.8333, 0.2091], ["Ga", 0.0, 0.0, 0.2091], ["Ga", 0.1667, 0.3333, 0.2091], ["Ga", 0.3333, 0.6667, 0.2091], ["Ga", 0.3333, 0.1667, 0.2091], ["Ga", 0.5, 0.5, 0.2091], ["Ga", 0.6667, 0.8333, 0.2091], ["Ga", 0.5, 0.0, 0.2091], ["Ga", 0.6667, 0.3333, 0.2091], ["Ga", 0.8333, 0.6667, 0.2091], ["Ga", 0.8333, 0.1667, 0.2091], ["N", 0.1667, 0.6667, 0.222], ["N", 0.3333, 1.0, 0.222], ["N", 0.1667, 0.1667, 0.222], ["N", 0.3333, 0.5, 0.222], ["N", 0.5, 0.8333, 0.222], ["N", 0.5, 0.3333, 0.222], ["N", 0.6667, 0.6667, 0.222], ["N", 0.8333, 1.0, 0.222], ["N", 0.6667, 0.1667, 0.222], ["N", 0.8333, 0.5, 0.222], ["N", 0.0, 0.8333, 0.222], ["N", 1.0, 0.3333, 0.222], ["H", 0.3333, 1.0, 0.2425], ["H", 0.1667, 0.1667, 0.2425], ["H", 0.3333, 0.5, 0.2425], ["H", 0.5, 0.8333, 0.2425], ["H", 0.6667, 0.6667, 0.2425], ["H", 0.6667, 0.1667, 0.2425], ["H", 0.8333, 0.5, 0.2425], ["H", 0.0, 0.8333, 0.2425], ["H", 1.0, 0.3333, 0.2425], ["O", 0.1678, 0.6951, 0.8767], ["O", 0.6223, 0.994, 0.7444], ["Ge", 0.4644, 0.8669, 0.6263], ["O", 0.7208, 0.5548, 0.7382], ["Ge", 0.9319, 0.0999, 0.8067], ["Ge", 0.3213, 0.7649, 0.857], ["O", 0.8435, 0.2195, 0.9636], ["O", 0.9401, 0.2518, 0.8742], ["O", 0.9006, 0.9992, 0.887], ["O", 0.9878, 0.0079, 0.6021], ["Ge", 0.9214, 0.8365, 0.6692], ["Ti", 0.6592, 0.4559, 0.7691], ["O", 0.3433, 0.7258, 0.6022], ["Ge", 0.7656, 0.3782, 0.8857], ["Ti", 0.2475, 0.9878, 0.6544], ["O", 0.0037, 0.1885, 0.9275], ["Ge", 0.6566, 0.5895, 0.8843], ["O", 0.4547, 0.9795, 0.9636], ["O", 0.0064, 0.0535, 0.7809], ["Ge", 0.6054, 0.7039, 0.9399], ["O", 0.221, 0.3137, 0.7634], ["O", 0.6695, 0.3187, 0.6005], ["Ti", 0.3731, 0.74, 0.791], ["O", 0.0423, 0.2675, 0.819], ["O", 0.6795, 0.0321, 0.9075], ["Ti", 0.4754, 0.1548, 0.7911], ["O", 0.6112, 0.6636, 0.6965], ["O", 0.6841, 0.8313, 0.6019], ["O", 0.8485, 0.6852, 0.9647], ["Ge", 0.3423, 0.6759, 0.7269], ["Ge", 0.5227, 0.1784, 0.6134], ["O", 0.6226, 0.2122, 0.8789], ["O", 0.4104, 0.569, 0.738], ["Ti", 0.8684, 0.1542, 0.9048], ["O", 0.3205, 0.5584, 0.7927], ["O", 0.0952, 0.9029, 0.8728], ["O", 0.8272, 0.8499, 0.7344], ["Ge", 0.3164, 0.515, 0.9466], ["O", 0.97, 0.5181, 0.9607], ["O", 0.677, 0.9841, 0.8539], ["O", 0.2212, 0.3351, 0.9641], ["Ge", 0.9884, 0.6866, 0.9499], ["O", 0.9609, 0.1245, 0.6431], ["Ge", 0.1586, 0.6607, 0.6148], ["O", 0.71, 0.7073, 0.9144], ["O", 0.8463, 0.4252, 0.8542], ["O", 0.3668, 0.1544, 0.6004], ["O", 0.7739, 0.5122, 0.7978], ["O", 0.596, 0.5326, 0.649], ["O", 0.8024, 0.6533, 0.6018], ["O", 0.8977, 0.9716, 0.831], ["O", 0.4436, 0.6717, 0.9263], ["O", 0.3283, 0.4742, 0.6735], ["O", 0.2178, 0.1286, 0.6434], ["Ti", 0.5122, 0.1876, 0.6849], ["Ti", 0.4975, 0.4857, 0.6782], ["Ge", 0.1767, 0.1403, 0.7677], ["O", 0.5158, 0.0138, 0.6017], ["O", 0.4354, 0.7244, 0.8744], ["O", 0.7351, 0.4996, 0.9015], ["Ti", 0.2819, 0.6107, 0.6728], ["O", 0.8701, 0.6973, 0.692], ["Ge", 0.3664, 0.4757, 0.7684], ["O", 0.7716, 0.8189, 0.6516], ["O", 0.6553, 0.1813, 0.7031], ["O", 0.4396, 0.7656, 0.6971], ["O", 0.5225, 0.184, 0.6485], ["O", 0.5131, 0.543, 0.5993], ["Ge", 0.7838, 0.9108, 0.8584], ["O", 0.4872, 0.9944, 0.7909], ["O", 0.4903, 0.5418, 0.9616], ["Ti", 0.0978, 0.3103, 0.8539], ["O", 0.2958, 0.1181, 0.7865], ["O", 0.2971, 0.1188, 0.9619], ["O", 0.1352, 0.7938, 0.6018], ["O", 0.6725, 0.3451, 0.9621], ["Ge", 0.7292, 0.0911, 0.7176], ["O", 0.3345, 0.0456, 0.6874], ["Ti", 0.8071, 0.0098, 0.6226], ["O", 0.4004, 0.9432, 0.8656], ["Ti", 0.5809, 0.0328, 0.8775], ["O", 0.1631, 0.6158, 0.6484], ["O", 0.2978, 0.9253, 0.9163], ["O", 0.9029, 0.1531, 0.7267], ["Ti", 0.7125, 0.4219, 0.8305], ["O", 0.5059, 0.3422, 0.6943], ["O", 0.5078, 0.4629, 0.7799], ["Ge", 0.8184, 0.3471, 0.9493], ["O", 0.5859, 0.2665, 0.7644], ["O", 0.8097, 0.1284, 0.5996], ["O", 0.7208, 0.7363, 0.8615], ["O", 0.2536, 0.5972, 0.9676], ["O", 0.4517, 0.7248, 0.6491], ["O", 0.5644, 0.2503, 0.8206], ["Ti", 0.9638, 0.0232, 0.7226], ["O", 0.5633, 0.8075, 0.7891], ["Ge", 0.7575, 0.692, 0.7171], ["Ti", 0.6082, 0.8201, 0.6737], ["O", 0.8426, 0.3325, 0.9144], ["O", 0.2345, 0.4483, 0.9152], ["O", 0.3223, 0.754, 0.7558], ["O", 0.6782, 0.8387, 0.9627], ["O", 0.1515, 0.8215, 0.9652], ["O", 0.163, 0.0795, 0.9151], ["O", 0.1364, 0.0686, 0.7356], ["O", 0.1824, 0.3057, 0.6034], ["O", 0.2363, 0.4815, 0.8616], ["Ge", 0.6316, 0.9812, 0.7789], ["O", 0.4748, 0.4935, 0.8897], ["O", 0.1956, 0.5853, 0.7062], ["O", 0.0089, 0.7131, 0.9161], ["O", 0.2927, 0.7479, 0.8229], ["O", 0.3416, 0.8998, 0.6423], ["O", 0.052, 0.5029, 0.5994], ["Ge", 0.0829, 0.046, 0.8839], ["O", 0.6412, 0.4893, 0.8528], ["O", 0.0118, 0.0174, 0.9653], ["O", 0.6352, 0.9599, 0.6434], ["O", 0.9842, 0.9887, 0.6887], ["O", 0.7859, 0.1036, 0.794], ["O", 0.159, 0.1907, 0.8634], ["Ge", 0.1525, 0.8198, 0.8952], ["Ti", 0.6622, 0.6543, 0.6182], ["Ge", 0.1052, 0.1562, 0.6227], ["O", 0.7129, 0.9636, 0.6942], ["Ge", 0.31, 0.9741, 0.9497], ["O", 0.0659, 0.8456, 0.6541], ["Ti", 0.1286, 0.1552, 0.945], ["Ge", 0.3579, 0.5551, 0.8895]]}, "definitions": "The barrier for holes is the channel's valence edge less the insulator's, and that for electrons is the insulator's conduction edge less the channel's. By our own rule, the glass's valence edge passes over one filled level for every 20 anions, which in oxides usually puts it 0.2 to 0.7 eV under the highest, and with nitrogen can put it further. Its conduction edge passes over up to as many empty levels that are spread over fewer than ten atoms.", "run_times": ["r²SCAN and HSE06 on the channel's crystal (4 atoms): 11 s on 16 vCPUs (Intel Xeon).", "melt, quench and vibrations of the glass with PET-MAD, 6 runs (111 atoms): 1,982 to 6,441 s each on 4 vCPUs (AMD EPYC).", "r²SCAN relaxation of the glass in the DFT code, 6 runs (111 atoms): 263 to 466 s each on 16 vCPUs (Intel Xeon).", "levels of the glass in the DFT code, once with HSE06 and twice with dielectric-dependent PBE0, 6 runs (111 atoms): 652 to 843 s each on 16 vCPUs (Intel Xeon).", "melt and quench of the insulator on the channel with PET-MAD, 10 runs (297 atoms): 1,392 to 2,674 s each on 16 vCPUs (AMD EPYC).", "r²SCAN relaxation of the stack in the DFT code, 10 runs (387 atoms): 371 to 1,513 s each on 16 vCPUs (AMD EPYC, Intel Xeon)."]}